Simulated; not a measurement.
{"formula": "CeHfV2O6", "space_group": "P1", "property": "electric field gradients and quadrupole couplings", "method": {"name": "r²SCAN+U (U = 1 eV on Ce and 1 eV on V)", "program": "dft", "known_error": "In our tests on 74 crystals, none a known magnet or with a U, 83 quadrupole couplings lay typically 10% from the measured ones, but small ones can be far off, and in four salts with nearly degenerate d orbitals Fe's Mössbauer splittings were mostly 1.6 to 3 times too large."}, "notes": ["The gradients are for atoms at rest. Vzz is the tensor's principal value of largest size. A coupling is the size of eQVzz/h, for the isotope's tabulated quadrupole moment Q (Stone, IAEA, INDC(NDS)-0833, 2021). A site's number counts its element's sites in the structure's order.", "Spin–orbit coupling is left out, which can move the gradients at and beside Ce and Hf. In our tests it moved some heavy elements' by next to nothing, and Bi's in Bi₂Se₃ by over half.", "The gradients are those of the magnetic state, whose order, uneven filling of the orbitals or slight distortion can give a site a gradient or an asymmetry that the structure's symmetry forbids. Where it makes a site's atoms differ, the largest is given. An NQR line leaves out the hyperfine field of that order, which would split it.", "The remaining notes are on the crystal's structure and ground state.", "In our tests on oxides, the gap in r²SCAN with a U missed measured ones by 0.5 eV on average, and was about as often too wide as too narrow.", "r²SCAN+U can choose the wrong magnetic order, or give one to a crystal that really has none."], "caution": "Some of these results are doubtful; see the notes after them.", "structure": {"cell": {"a": 5.381, "b": 5.413, "c": 5.704, "alpha": 117.52, "beta": 90.31, "gamma": 119.4}, "sites": [["Ce", "1a", 0, 0, 0], ["Hf", "1a", 0.5184, 0.0357, 0.554], ["V", "1a", 0.2159, 0.4394, 0.6544], ["V", "1a", 0.7241, 0.4487, 0.1714], ["O", "1a", 0.1277, 0.57, 0.3973], ["O", "1a", 0.3736, 0.3133, 0.8627], ["O", "1a", 0.4429, 0.2754, 0.3953], ["O", "1a", 0.5574, 0.9383, 0.8691], ["O", "1a", 0.8238, 0.9478, 0.3924], ["O", "1a", 0.9387, 0.4898, 0.8615]], "relaxed_in": "r²SCAN+U (U = 1 eV on Ce and 1 eV on V)", "starting_structure": "a calculated one from the Alexandria database"}, "values": {"sites": {"Ce": {"Vzz_1e21_V_per_m2": null}, "Hf": {"Vzz_1e21_V_per_m2": 18.4, "asymmetry": 0.21, "isotope": "177Hf", "quadrupole_coupling_size_MHz": 1499, "highest_NQR_line_MHz": 320}, "V1": {"Vzz_1e21_V_per_m2": -7.89, "asymmetry": 0.09, "Vzz_axis": "towards a neighbouring O", "isotope": "51V", "quadrupole_coupling_size_MHz": 9.92, "highest_NQR_line_MHz": 2.12}, "V2": {"Vzz_1e21_V_per_m2": -0.66, "asymmetry": 0.26, "isotope": "51V", "quadrupole_coupling_size_MHz": 0.83, "highest_NQR_line_MHz": 0.177}, "O1": {"Vzz_1e21_V_per_m2": 1.98, "asymmetry": 0.26, "isotope": "17O", "quadrupole_coupling_size_MHz": 1.23, "highest_NQR_line_MHz": 0.363}, "O2": {"Vzz_1e21_V_per_m2": -2.61, "asymmetry": 0.97, "isotope": "17O", "quadrupole_coupling_size_MHz": 1.61, "highest_NQR_line_MHz": 0.429}, "O3": {"Vzz_1e21_V_per_m2": 1.72, "asymmetry": 0.33, "isotope": "17O", "quadrupole_coupling_size_MHz": 1.06, "highest_NQR_line_MHz": 0.312}, "O4": {"Vzz_1e21_V_per_m2": 2.99, "asymmetry": 0.56, "isotope": "17O", "quadrupole_coupling_size_MHz": 1.85, "highest_NQR_line_MHz": 0.526}, "O5": {"Vzz_1e21_V_per_m2": 2.13, "asymmetry": 0.12, "isotope": "17O", "quadrupole_coupling_size_MHz": 1.32, "highest_NQR_line_MHz": 0.395}, "O6": {"Vzz_1e21_V_per_m2": 2.46, "asymmetry": 0.63, "isotope": "17O", "quadrupole_coupling_size_MHz": 1.52, "highest_NQR_line_MHz": 0.428}}}, "ground_state": {"method": "r²SCAN+U", "program": "dft", "energy_above_hull_meV_per_atom": 73, "magnetic_order": "antiferromagnetic", "kind_of_order_is_decided_in_this_method": false}, "notes_on_the_results": {"notes": ["In 10²¹ V/m², Vzz comes out as +11.5 (asymmetry 0.18) at Ce. That isn't given as a value, since the f shell may be partly filled, and this calculation can't be relied on for which of its orbitals are filled.", "By Löwdin's projections, V1's d orbitals hold 3.30 electrons, and dxy + dx²−y² − (dxz + dyz)/2 − dz² is −0.69, with z along the axis of Vzz; V2's d orbitals hold 3.55 electrons, and dxy + dx²−y² − (dxz + dyz)/2 − dz² is +0.01, with z along the axis of Vzz. These counts move charge from anions to cations, so they compare only between sites with like neighbours, and to about 0.03 electron. A positive imbalance makes Vzz more positive, but uneven p orbitals, which aren't counted, often outweigh it.", "Where the asymmetry is near 1, Vzz's sign and axis say little.", "The remaining notes are on the crystal's structure and ground state.", "The crystal's relaxation began in space group R3 with 10 atoms in the primitive cell, and didn't keep that symmetry.", "The electrons with a U may settle in several states, and this is the lowest that a search found in this cell. An order of f orbitals can distort a crystal far more here than it really does. The magnetic order is in doubt, since the runs that ranked the orders may have filled the orbitals differently."]}, "run_times": {"this_property": ["r²SCAN+U single point with electric field gradients (20 atoms, 196 k-points, spin-polarised): 2.9 min on 16 vCPUs (Intel Xeon).", "r²SCAN+U single point (20 atoms, 196 k-points, spin-polarised): 4.5 min on 16 vCPUs (Intel Xeon).", "Together these used 2.0 vCPU-hours."]}}